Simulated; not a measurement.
{"formula": "ZrAl8C7", "space_group": "R-3m", "property": "surface energy and work function", "of": {"face": "(1 0 -1 1)", "terminations": ["Zr, with Al at 0.53 Å beneath it as cut", "Al, with C at 0.10 Å, Al at 0.20 Å, C at 0.36 Å, Al at 0.55 Å, C at 0.64 Å, Al at 0.75 Å, C at 0.91 Å, Al at 1.08 Å, C at 1.18 Å, Al at 1.28 Å and C at 1.46 Å beneath it as cut"]}, "method": {"name": "r²SCAN on a slab", "program": "dft", "known_error": "In our r²SCAN tests, work functions were 0.2 eV too low on average and up to 0.7 (37 faces of 16 crystals), and five elements' mean surface energies within 21% of measurement; compounds' are untested."}, "notes": ["The surface stress is rough: in our test on one face of a metal, it went from 0.8 to 1.9 N/m with the mesh and the thickness.", "The slab's two sides differ, so its energy and stress are their means, and any pair of numbers is in the order of the terminations.", "The slab is bare and stoichiometric. A learned potential (PET-OMat) chose its cut and starting positions, from which r²SCAN relaxed it, with its middle held. A reconstruction may have been missed, and no other thickness was tried."], "caution": "The crystal's structure or ground state is in some doubt; see the notes after the results.", "structure": {"cell": {"a": 3.343, "c": 57.824}, "sites": [["Zr", "3a", 0, 0, 0], ["Al", "6c", 0, 0, 0.1839], ["Al", "6c", 0, 0, 0.2544], ["Al", "6c", 0, 0, 0.3733], ["Al", "6c", 0, 0, 0.4438], ["C", "3b", 0, 0, 0.5], ["C", "6c", 0, 0, 0.217], ["C", "6c", 0, 0, 0.3095], ["C", "6c", 0, 0, 0.4066]], "relaxed_in": "r²SCAN", "starting_structure": "a calculated one from the Materials Cloud three-dimensional crystals database, as copied in the data set Massive Atomic Diversity", "slab": {"atoms": 64, "thickness_A": 11.6, "surface_cell": {"a": 3.34, "b": 19.37, "gamma": 94.9}}}, "values": {"mean_surface_energy_J_per_m2": 2.19, "work_function_eV": [3.92, 4.71], "mean_tensile_surface_stress_averaged_over_directions_N_per_m": -0.3, "outer_atoms_move_out_from_slab_middle_A": [{"Zr": -0.23}, {"Al": -0.25}]}, "ground_state": {"method": "r²SCAN", "program": "dft", "energy_above_hull_meV_per_atom": 11, "magnetic_order": "none"}, "notes_on_the_results": {"notes": ["The cut breaks 12.4 Al–C (1.96 to 2.17 Å), 4.7 Zr–Al (3.01 Å), 4.7 Zr–C (2.37 Å), 3.1 Al–Al (2.66 Å) and 3.1 Zr–Zr (3.34 Å) bonds per nm², for the two new faces together.", "Another cut of this face gives 2.12 J/m², as the mean of its two sides.", "The remaining notes are on the crystal's structure and ground state.", "The ground state's bands, in r²SCAN, touch or overlap only slightly, and that functional can close a real gap."]}, "run_times": {"this_property": ["The learned potential PET-OMat, first guess at the structure, which DFT may not use (16 atoms): 11 s on 4 vCPUs (AMD EPYC).", "The learned potential PET-OMat, screening and relaxations of candidate slabs, 3 runs (at most 112 atoms): from 38 s (1 face) to 3.6 min (14 faces) on 16 vCPUs (AMD EPYC), summing to 4.9 min.", "r²SCAN relaxation in a fixed cell, 4 runs (cell with vacuum): from 25 s (16 atoms, 121 k-points, 6 steps) to 14 min (64 atoms, 22 k-points, 8 steps) on 16 vCPUs, summing to 26 min.", "r²SCAN single point, 7 runs: from 10 s (16 atoms, 289 k-points, cell with vacuum) to 3.9 min (64 atoms, 51 k-points, cell with vacuum) on 16 vCPUs, summing to 10 min.", "r²SCAN single point with band energies (64 atoms, 51 k-points, bands at 16 k-points, cell with vacuum): 1.9 min on 16 vCPUs (AMD EPYC).", "Together these used 12 vCPU-hours.", "These runs were for 4 cuts of its faces together."]}}